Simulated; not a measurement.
{"formula": "BiOCl", "space_group": "P4/nmm", "property": "the band gap in LAK, TASK, mTASK or HLE17, semilocal stand-ins for a hybrid", "method": {"name": "a meta-GGA made for gaps, starting from the crystal as relaxed in r²SCAN+rVV10", "program": "VASP 6.6.1", "settings": {"functional": "TASK"}, "run_in": "TASK", "in_general": "Each meta-GGA is self-consistent on the ground state's structure and magnetic order, without spin–orbit coupling. In our tests against measured gaps, mean errors for s–p semiconductors and wide-gap insulators were: TASK +0.1 and −0.5 eV, mTASK +0.4 and +0.5, LAK −0.2 and −2.4, HLE17 −0.3 and −1.7, and r²SCAN −0.6 and −2.5. All were low for oxides with empty d shells, and TASK averaged −0.7 in oxides and fluorides. VASP gives the levels, and our own scripts find the band edges. Any check in GPAW calls Libxc through a wrapper of our own for LAK and HLE17, and makes some of its PAW files afresh.", "caveats": ["With Tl, Pb or Bi, TASK's gaps lay 0.9 eV over the measured ones on average in our 15 tests, partly for want of spin–orbit coupling."]}, "notes": ["With Tl, Pb or Bi, TASK's gaps lay 0.9 eV over the measured ones on average in our 15 tests, partly for want of spin–orbit coupling."], "structure": {"origin_choice": 2, "cell": {"a": 3.887, "c": 7.377}, "sites": [["Bi", "2c", 0.25, 0.25, 0.17], ["O", "2a", 0.75, 0.25, 0], ["Cl", "2c", 0.25, 0.25, 0.6492]], "relaxed_in": "r²SCAN+rVV10", "starting_structure": "a measured one from the Crystallography Open Database"}, "values": {"band_gap_in_TASK_in_eV": 3.88, "excess_of_the_least_direct_gap_over_the_band_gap_in_TASK_in_eV": 0.39}, "notes_on_the_results": {"notes": ["Band gap in TASK, by VASP, on the structure that r²SCAN+rVV10 gave: 3.88 eV, indirect, from a point near k = (0.43, 0, 0.5) to Z. The least direct gap is 4.28 eV, at Z. Here k is in the reciprocal axes of the conventional cell.", "Band gap in r²SCAN+rVV10 itself, by our DFT code in the ground state: 2.98 eV, indirect, from a point near k = (0.41, 0, 0.48) to Z."]}, "run_times": {"this_calculation": ["VASP, TASK ground state and band-edge search (6 atoms, 72 k-points): 2.0 min on 16 vCPUs (AMD EPYC)."]}}